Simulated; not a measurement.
{"property": "core-level binding energies and their shifts (XPS)", "surface": "hydroxylated monoclinic HfO₂(-111), with 2.3 terminal OH and 2.3 bridging OH per nm²", "species": "What this step leaves on the surface.", "step": "Hydrogen abstraction by a radical, on hydroxylated monoclinic HfO₂(-111), with 2.3 terminal OH and 2.3 bridging OH per nm²: first Hf(NEtMe)₄ binds at O–H and loses NEtMe as HNEtMe; and in this step the radical O takes a hydrogen from the grafted group's NEtMe", "equation": "O–Hf(NEtMe)₃* + O → O–Hf(NEtMe)₂(NMeCHMe)* + OH", "notation": "A star marks what is bound to the surface. The atoms before a grafted atom count the surface's hydrogens that its ligands have taken, and it may be bonded to more. NEtMe is ethylmethylamido.", "molecules": ["Hf(NEtMe)₄, tetrakis(ethylmethylamido)hafnium (TEMAH)", "O, oxygen atom"], "structure_from": "r²SCAN+rVV10 in our DFT code relaxed it, after a search with a learned potential. In that functional the step's energy is -0.83 eV, where a negative one is downhill. That doesn't show that the step occurs, and the product may have lower forms.", "series": ["Core levels after a step on several surfaces: first Hf(NEtMe)₄ binds at X–H and loses NEtMe as HNEtMe; and in this step the radical O takes a hydrogen from the grafted group's NEtMe, changing the surface", "Core levels after a step on hydroxylated monoclinic HfO₂(-111), with 2.3 terminal OH and 2.3 bridging OH per nm²: first HfL₄ binds at O–H and loses L as HL; and in this step the radical O takes a hydrogen from the grafted group's L, changing the ligand L"], "slab": "The slab was cut from the bulk crystal, with 3 trilayers, of which the lowest is held. Water was split on it, at places that were sought with the learned potential PET-MAD and ranked in r²SCAN+rVV10. Its back has the same ending, which is held too. Here its cell has 78 O, 37 Hf, 34 H, 9 C and 3 N in all, on 1.31 nm², which makes 0.76 of the added species per nm². A terminal OH can lean over to bridge two Hf at almost no change of energy, so an adsorbate can move it. On the like face of ZrO₂ every OH is bridging.", "definition": "A binding energy is the energy that takes one electron out of that atom's core shell, with the other electrons relaxed and the nuclei held, as in the main line of an X-ray photoelectron spectrum (XPS). It counts from the clean face's vacuum level, with the substrate's own lines held where they are on the clean face, as spectra are aligned in practice. A measured spectrum counts from the sample's Fermi level, and so lies several eV lower, so it's the distances between the lines here, the substrate's included, that compare with one. A shift is this line less the other, so that a positive one is a higher binding energy. Its initial-state part is the change in the depth of the shell's Kohn–Sham level without a hole, and its final-state part is the rest, which is negative where the hole is better screened. Satellites, multiplets and vibrations are left out.", "method": "Plane-wave PAW DFT in VASP 6.6.1, in r²SCAN, HSE06 and PBEsol, all on that one structure, with a cutoff of 450 eV, real-space projectors, Gaussian smearing of 0.05 eV, the Γ point, and the Coulomb kernel cut off across the vacuum. The PAW files are O, Hf_sv_GW, H, C and N_GW. Each energy is the difference of two self-consistent total energies, with and without the hole (ΔSCF). The hole is spherical and has no spin, and the rest of the core is frozen. The runs are spin-polarised, with the total moment held at 1 μB. The electron leaves the slab. Our own classical correction turns the thin slab, with a hole in every cell, into a thick solid with one hole. It treats the hole as a charge in a layered dielectric (after Komsa and Pasquarello, Phys. Rev. Lett. 110, 095505, 2013), whose permittivity is the slab's own answer to a field in r²SCAN. With a hole the bands' fillings are held, with few or no empty bands, so VASP's warnings of too few bands and of their order are expected. The energy is minimised until a step gains under 3 meV, or for at most 21 steps (twice, if those still gain over 30), in PBEsol from the ground state's orbitals, and then in each other functional from the last one's. That aims at the state which grows out of the ground state, though where the hole pulls an empty level down, electrons can drift into it. Charges are Bader's, from critic2, and count the hole's own. They're only a rough guide to a shift, since a hole makes its atom's basin swell, and the border between two atoms of one element moves easily. So a species' gain of Bader electrons overstates what the hole draws from the slab, most of all where its atom is bonded to the surface. A bond here is a distance within about 0.4 Å of the sum of two covalent radii.", "scale": "The calculation gives only differences, so each functional is made to match one measured line of each element, which no shift depends on: Hf 4f7/2 at 14.2 eV from the Fermi level in hafnium (as given by the X-Ray Data Booklet), with HSE06 made to match r²SCAN on HfCl4 gas instead; N 1s at 405.52 eV in NH3 gas (as given by Jana and Herbert, 2023); C 1s at 290.84 eV in CH4 gas (as given by Wang and Chong, 2025); O 1s at 539.9 eV in H2O gas (as given by Ozaki et al., 2016). ", "known_errors": "Our lab check was on OH, water and small molecules on oxides, half of them on TiO₂. r²SCAN missed 14 measured shifts between two lines of one element in one sample by 0.30 eV on average, or 11% of their mean size (HSE06 by 0.31 eV and PBEsol by 0.29 eV), and by 1.1 at most, and had the right sign in 14 of the 14 of 0.2 eV or more. It missed 4 distances between lines of unlike elements by 0.34 eV on average, or 0.16% (HSE06 by 0.26 eV and PBEsol by 0.53 eV), and by 0.5 at most. That met our own marks. It had no case like this one, with such a species on this sort of substrate, so these values' errors may be larger. A transition metal's own line in a compound is less sure: r²SCAN missed 6 measured shifts of Ti, Cr, Fe and Co between gases by 0.45 eV on average, or 18% (HSE06 by 0.30 eV). The scale of Hf is set in a metallic crystal, and carries over to other materials less well. On such scales r²SCAN's binding energies of gases were off from measurements by -0.1 to +0.1 eV for Sn, -1.2 to -0.3 eV for Ti, -1.1 to -0.3 eV for Cr, +0.3 to +0.4 eV for Fe and +0.2 to +0.9 eV for Co (at most 0.3%), and no other element was tested. A distance between such a line and another element's has that error too, and shifts between like compounds should be surer. On the molecules by which we chose the PAW files, r²SCAN's shifts differed on average from those of all-electron PySCF, whose whole core relaxes, by 0.04 eV for Hf (2%; 3 molecules; 0.25 eV in the final-state part alone), 0.04 eV for N (1%; 8 molecules; 0.02 eV in the final-state part alone), 0.05 eV for C (1%; 10 molecules; 0.03 eV in the final-state part alone) and 0.03 eV for O (2%; 8 molecules; 0.05 eV in the final-state part alone). In tests on a few insulators and semiconductors, a line moved by 0.03 eV on average and 0.16 at most with the holes twice as far apart, at the same coverage (21 holes, in PBEsol); by 0.03 eV on average and 0.10 at most with a thicker slab (9 holes, in PBEsol); by 0.01 eV on average and 0.08 at most with a finer k-mesh (15 holes, in PBEsol); by 0.03 eV on average and 0.13 at most with a cutoff of 600 eV and exact projectors (9 holes, in r²SCAN). Between our thin slabs of one compound, the distance of the substrate's own lines from each other varies by up to about 0.4 eV (0.7 in SrTiO₃). No shift of a surface species from a free molecule was checked against measurements, and such a one also has the error of the face's vacuum level. The lines are for this coverage, and include the field of the species in the other cells. In three PBEsol tests outside metals, a quarter of the coverage moved a line by 0.14 to 0.37 eV, or 14 to 27% of the species' change to the vacuum level. A line also depends on its structure: bonds 0.02 Å shorter moved one molecule's Hf 4f by 0.22 eV.", "substrate": {"about": "Its own lines are of a hole on one atom near the clean slab's middle, which is only 5 Å under its outermost atoms, moved by their initial-state shifts to the mean of that element's atoms there.", "binding_energy_eV": {"Hf 4f7/2": {"r²SCAN": 21.33, "HSE06": 21.31, "PBEsol": 20.97}, "O 1s": {"r²SCAN": 535.2, "HSE06": 535.2, "PBEsol": 535.35}}, "standard_deviation_of_those_atoms'_levels_in_r²SCAN_eV": {"Hf": 0.05, "O": 0.21}, "electronic_permittivity_in_the_slab's_middle_in_r²SCAN": 4.5, "change_of_the_vacuum_level_from_the_clean_face's_in_r²SCAN_eV": -0.64}, "lines": [{"line": "Hf 4f7/2", "atom": "Hf1", "which_is": "Hf in C9H23HfN3, bonded to 3 N, and to 2 O of the surface", "atoms_like_it_with_itself": 1, "bond_lengths_ang": {"N": [2.12, 2.17, 2.2], "surface O": [1.91, 2.16]}, "height_over_the_clean_face's_outermost_heavy_atom_ang": 0.8, "binding_energy_eV": {"r²SCAN": 20.28, "HSE06": 20.21, "PBEsol": 20.04}, "shifts": [{"from": "the substrate's own line", "eV": {"r²SCAN": -1.04, "HSE06": -1.09, "PBEsol": -0.93}, "initial-state_part_in_r²SCAN_eV": -0.71, "final-state_part_in_r²SCAN_eV": -0.33}, {"from": "free Hf(NEtMe)4's Hf bonded to 4 N", "eV": {"r²SCAN": 0.15, "HSE06": 0.09, "PBEsol": 0.18}, "initial-state_part_in_r²SCAN_eV": 1.3, "final-state_part_in_r²SCAN_eV": -1.15}], "in_r²SCAN": {"bader_charge_without_and_with_the_hole_e": [2.39, 2.33], "species'_gain_of_bader_electrons_with_the_hole": 0.34, "moment_without_and_with_the_hole_muB": [0.14, 0.54], "correction_for_the_hole's_images_already_included_eV": 2.89}}, {"line": "N 1s", "atom": "N2", "which_is": "N in C9H23HfN3, bonded to 2 C and Hf, and to Hf of the surface", "atoms_like_it_with_itself": 2, "bond_lengths_ang": {"C": [1.48, 1.48], "Hf": [2.17], "surface Hf": [2.37]}, "height_over_the_clean_face's_outermost_heavy_atom_ang": 0.6, "binding_energy_eV": {"r²SCAN": 402.94, "HSE06": 403.05, "PBEsol": 403.09}, "shifts": [{"from": "free Hf(NEtMe)4's N bonded to 2 C and Hf", "eV": {"r²SCAN": 0.19, "HSE06": 0.24, "PBEsol": 0.16}, "initial-state_part_in_r²SCAN_eV": 1.22, "final-state_part_in_r²SCAN_eV": -1.03}], "in_r²SCAN": {"bader_charge_without_and_with_the_hole_e": [-1.3, -1.21], "species'_gain_of_bader_electrons_with_the_hole": 0.2, "range_of_the_like_atoms'_initial-state_shifts_from_this_one_eV": [0.0, 0.12], "correction_for_the_hole's_images_already_included_eV": 2.77}}, {"line": "C 1s", "atom": "C3", "which_is": "C in C9H23HfN3, bonded to 3 H and N", "atoms_like_it_with_itself": 3, "bond_lengths_ang": {"H": [1.09, 1.1, 1.1], "N": [1.48]}, "height_over_the_clean_face's_outermost_heavy_atom_ang": 1.2, "binding_energy_eV": {"r²SCAN": 290.22, "HSE06": 290.26, "PBEsol": 290.16}, "shifts": [{"from": "free Hf(NEtMe)4's C bonded to 3 H and N (the mean of 4 such atoms, at 290.79 eV in r²SCAN, which lie from 290.73 to 290.92)", "eV": {"r²SCAN": -0.56, "HSE06": -0.55, "PBEsol": -0.6}, "initial-state_part_in_r²SCAN_eV": 0.6, "final-state_part_in_r²SCAN_eV": -1.16}], "in_r²SCAN": {"bader_charge_without_and_with_the_hole_e": [0.21, -0.87], "species'_gain_of_bader_electrons_with_the_hole": 0.17, "range_of_the_like_atoms'_initial-state_shifts_from_this_one_eV": [-0.09, 0.05], "correction_for_the_hole's_images_already_included_eV": 2.78}}, {"line": "N 1s", "atom": "N4", "which_is": "N in C9H23HfN3, bonded to 2 C and Hf", "atoms_like_it_with_itself": 1, "bond_lengths_ang": {"C": [1.37, 1.47], "Hf": [2.12]}, "height_over_the_clean_face's_outermost_heavy_atom_ang": 2.9, "binding_energy_eV": {"r²SCAN": 402.96, "HSE06": 403.02, "PBEsol": 403.27}, "shifts": [{"from": "free Hf(NEtMe)4's N bonded to 2 C and Hf", "eV": {"r²SCAN": 0.21, "HSE06": 0.21, "PBEsol": 0.34}, "initial-state_part_in_r²SCAN_eV": 1.2, "final-state_part_in_r²SCAN_eV": -0.99}], "in_r²SCAN": {"bader_charge_without_and_with_the_hole_e": [-1.35, -1.24], "species'_gain_of_bader_electrons_with_the_hole": 0.21, "correction_for_the_hole's_images_already_included_eV": 2.98}}, {"line": "C 1s", "atom": "C5", "which_is": "C in C9H23HfN3, bonded to 2 H, N and C", "atoms_like_it_with_itself": 2, "bond_lengths_ang": {"H": [1.09, 1.1], "N": [1.48], "C": [1.52]}, "height_over_the_clean_face's_outermost_heavy_atom_ang": 1.5, "binding_energy_eV": {"r²SCAN": 290.37, "HSE06": 290.42, "PBEsol": 290.36}, "shifts": [{"from": "free Hf(NEtMe)4's C bonded to 2 H, N and C", "eV": {"r²SCAN": -0.45, "HSE06": -0.44, "PBEsol": -0.48}, "initial-state_part_in_r²SCAN_eV": 0.64, "final-state_part_in_r²SCAN_eV": -1.09}], "in_r²SCAN": {"bader_charge_without_and_with_the_hole_e": [0.39, -0.77], "species'_gain_of_bader_electrons_with_the_hole": 0.15, "range_of_the_like_atoms'_initial-state_shifts_from_this_one_eV": [0.0, 0.2], "correction_for_the_hole's_images_already_included_eV": 2.82}}, {"line": "C 1s", "atom": "C6", "which_is": "C in C9H23HfN3, bonded to H, N and C", "atoms_like_it_with_itself": 1, "bond_lengths_ang": {"H": [1.08], "N": [1.37], "C": [1.49]}, "height_over_the_clean_face's_outermost_heavy_atom_ang": 4.0, "doubt": "The atom has a moment, so its measured line is split by the hole's spin, and this is only about the mean of those parts.", "binding_energy_eV": {"r²SCAN": 289.49, "HSE06": 289.49, "PBEsol": 289.58}, "shifts": [{"from": "free Hf(NEtMe)4's C bonded to 2 H, N and C", "eV": {"r²SCAN": -1.33, "HSE06": -1.36, "PBEsol": -1.26}, "initial-state_part_in_r²SCAN_eV": 0.25, "final-state_part_in_r²SCAN_eV": -1.58}], "in_r²SCAN": {"bader_charge_without_and_with_the_hole_e": [0.41, -0.63], "species'_gain_of_bader_electrons_with_the_hole": 0.2, "moment_without_and_with_the_hole_muB": [0.35, 0.29], "correction_for_the_hole's_images_already_included_eV": 3.07}}, {"line": "C 1s", "atom": "C7", "which_is": "C in C9H23HfN3, bonded to 3 H and C", "atoms_like_it_with_itself": 3, "bond_lengths_ang": {"H": [1.09, 1.09, 1.09], "C": [1.52]}, "height_over_the_clean_face's_outermost_heavy_atom_ang": 1.7, "binding_energy_eV": {"r²SCAN": 289.77, "HSE06": 289.8, "PBEsol": 289.72}, "shifts": [{"from": "free Hf(NEtMe)4's C bonded to 3 H and C", "eV": {"r²SCAN": -0.34, "HSE06": -0.32, "PBEsol": -0.39}, "initial-state_part_in_r²SCAN_eV": 0.81, "final-state_part_in_r²SCAN_eV": -1.15}], "in_r²SCAN": {"bader_charge_without_and_with_the_hole_e": [0.03, -1.08], "species'_gain_of_bader_electrons_with_the_hole": 0.13, "range_of_the_like_atoms'_initial-state_shifts_from_this_one_eV": [-0.08, 0.03], "correction_for_the_hole's_images_already_included_eV": 2.83}}, {"line": "Hf 4f7/2", "atom": "Hf8", "which_is": "surface Hf bonded to 6 O, and to N of the species", "atoms_like_it_with_itself": 2, "bond_lengths_ang": {"O": [2.03, 2.12, 2.17, 2.17, 2.17, 2.21], "species N": [2.38]}, "height_over_the_clean_face's_outermost_heavy_atom_ang": -1.5, "doubt": "Its energy was slow to settle, probably as electrons drifted into a level that the hole pulls down. So every functional's value may include some or all of that transfer, and a measured line may be split, or lie higher. ", "binding_energy_eV": {"r²SCAN": 21.16, "HSE06": 21.17}, "shifts": [{"from": "the substrate's own line", "eV": {"r²SCAN": -0.17, "HSE06": -0.14}, "initial-state_part_in_r²SCAN_eV": 0.05, "final-state_part_in_r²SCAN_eV": -0.22}], "in_r²SCAN": {"bader_charge_without_and_with_the_hole_e": [2.65, 2.62], "moment_without_and_with_the_hole_muB": [0.0, 0.37], "correction_for_the_hole's_images_already_included_eV": 2.81}}, {"line": "O 1s", "atom": "O9", "which_is": "surface O bonded to 3 Hf, and to Hf of the species", "atoms_like_it_with_itself": 1, "bond_lengths_ang": {"Hf": [2.21, 2.22, 2.29], "species Hf": [2.16]}, "height_over_the_clean_face's_outermost_heavy_atom_ang": -1.2, "binding_energy_eV": {"r²SCAN": 535.13, "HSE06": 535.17, "PBEsol": 535.23}, "shifts": [{"from": "the substrate's own line", "eV": {"r²SCAN": -0.07, "HSE06": -0.02, "PBEsol": -0.12}, "initial-state_part_in_r²SCAN_eV": 0.0, "final-state_part_in_r²SCAN_eV": -0.07}], "in_r²SCAN": {"bader_charge_without_and_with_the_hole_e": [-1.37, -0.84], "correction_for_the_hole's_images_already_included_eV": 2.67}}, {"line": "O 1s", "atom": "O10", "which_is": "surface O bonded to Hf, and to Hf of the species", "atoms_like_it_with_itself": 1, "bond_lengths_ang": {"Hf": [2.06], "species Hf": [1.91]}, "hydrogen_bonds": ["accepted from O, 1.97 Å from the H"], "height_over_the_clean_face's_outermost_heavy_atom_ang": 0.0, "binding_energy_eV": {"r²SCAN": 534.97, "HSE06": 534.97, "PBEsol": 535.11}, "shifts": [{"from": "the substrate's own line", "eV": {"r²SCAN": -0.23, "HSE06": -0.23, "PBEsol": -0.24}, "initial-state_part_in_r²SCAN_eV": -0.19, "final-state_part_in_r²SCAN_eV": -0.04}], "in_r²SCAN": {"bader_charge_without_and_with_the_hole_e": [-1.24, -0.75], "correction_for_the_hole's_images_already_included_eV": 2.73}}], "agreement_of_the_functionals": {"shifts_whose_sign_they_agree_on": 8, "shifts_whose_sign_they_disagree_on": 1, "other_shifts_within_0.1_eV_of_zero_in_one_or_more": 2, "their_mean_span": "0.10 eV, or 24% of the shifts' mean size"}, "clean_face's_top_atoms'_binding_energies_in_r²SCAN_eV": ["O bonded to H and Hf, 0.0 Å deep: 535.96", "Hf bonded to 7 O, 1.9 Å deep: 21.28", "Hf bonded to 7 O, 2.2 Å deep: 21.59", "O bonded to H and 2 Hf, 0.6 Å deep: 536.22", "O bonded to 3 Hf, 1.3 Å deep: 534.75", "O bonded to 3 Hf, 1.2 Å deep: 535.15", "Hf bonded to 6 O, 1.9 Å deep: 21.52", "O bonded to 4 Hf, 2.8 Å deep: 535.51", "O bonded to 3 Hf, 2.0 Å deep: 534.75", "O bonded to 3 Hf, 1.7 Å deep: 535.11", "O bonded to 3 Hf, 3.2 Å deep: 535.19"], "structure": {"about": "In Å, with z along the outward normal. The atoms with lines are numbered, and the rest of the species and the slab's nearest atoms follow.", "cell_ang": [[11.87, 0.0, 0.0], [-4.945, 11.033, 0.0], [0.0, 0.0, 27.0]], "atoms": ["Hf1 0.00 0.00 0.00", "N2 0.96 -1.94 -0.21", "C3 2.23 -1.48 0.38", "N4 -0.38 -0.14 2.08", "C5 0.31 -2.94 0.66", "C6 0.45 -0.11 3.17", "C7 1.04 -4.26 0.82", "Hf8 1.46 2.07 -2.35", "O9 0.56 0.07 -2.08", "O10 -1.73 0.01 -0.81", "C 0.05 4.25 0.87", "C -0.27 2.83 0.42", "N 0.89 2.01 -0.04", "C 1.99 2.16 0.94", "H 0.58 4.27 1.82", "H 0.66 4.77 0.13", "H -0.88 4.80 0.98", "H -1.03 2.86 -0.37", "H -0.74 2.32 1.28", "H 2.72 1.37 0.82", "H 2.52 3.11 0.80", "H 1.60 2.13 1.96", "H 2.07 -4.13 1.16", "H 1.12 -4.81 -0.12", "H 0.51 -4.90 1.52", "H -0.69 -3.13 0.27", "H 0.20 -2.51 1.67", "H 2.57 -0.56 -0.11", "H 3.04 -2.21 0.22", "H 2.13 -1.31 1.46", "C 0.00 -0.19 4.58", "C -1.78 -0.43 2.40", "H -0.61 -1.07 4.79", "H -0.60 0.68 4.90", "H 0.87 -0.23 5.24", "H 1.49 0.13 2.97", "H -1.90 -1.43 2.83", "H -2.39 -0.38 1.49", "H -2.20 0.30 3.11", "H -2.61 -1.73 -1.08", "O 2.74 3.60 -2.77", "Hf -1.58 0.44 -2.81", "O 2.44 1.03 -3.93", "O -0.31 2.01 -3.60", "O 0.39 3.94 -2.10", "O 3.26 1.22 -1.48", "O -1.07 7.10 -0.86", "Hf 0.96 -2.05 -2.58", "H 3.78 1.95 -1.07", "H -1.89 5.59 -1.13", "O -0.32 -3.64 -2.04", "O -2.41 4.84 -1.51", "H -0.22 7.01 -0.43", "Hf 0.81 -5.44 -2.54", "O 4.50 3.55 -0.82", "O 2.99 -1.43 -2.54", "O -1.08 -1.53 -3.41", "O -3.54 -0.11 -2.84", "O -2.65 2.27 -2.61", "O -3.12 -2.47 -1.47", "Hf -1.40 3.86 -3.12", "O 2.07 -3.82 -2.76", "H 5.33 3.51 -0.34"]}, "run_times": ["the ground state of a slab in VASP, in PBEsol and then r²SCAN and then HSE06, with its answer to a field (161 atoms): 6,910 s on 16 vCPUs (Intel Xeon).", "a core hole of a slab in VASP, in PBEsol and then r²SCAN and then HSE06, 10 runs (161 atoms): 4,144 to 8,403 s each on 16 vCPUs (AMD EPYC, Intel Xeon)."]}